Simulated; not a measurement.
{"material": "amorphous Al₉₄Hf₆ oxide", "family": "amorphous high-κ oxides", "design": {"base": "Al", "second": "Hf", "second_percent": 6, "third": null, "third_percent": 0, "fourth": null, "fourth_percent": 0, "nitrogen": 0}, "nominal_atomic_percent": {"Al": 37.15, "Hf": 2.37, "O": 60.47}, "method": "One cell of this glass, which learned potentials quenched from the melt and DFT then relaxed. One cell's values scatter about the glass's. Springs kept the hot anions from pairing. So fast a quench leaves more disorder than a real glass has, and the composition may really crystallise or unmix. VASP then calculated the cells in r²SCAN+rVV10 at one k-point, without spin. A cell counts as relaxed if no force is over 0.15 eV/Å. A learned potential proposes how the ions follow a strain or a field, and directions in which it slides are pinned. That can leave one cell's modulus a fifth too high. The moduli are Voigt's averages, an upper bound. Neighbours are counted within 1.32 times the cation's usual distance to its three nearest anions, and their means are over the cations. The mean bond length averages each kind of bond's median. The formation energy is from the elements' crystals and molecules, whose runs had their own cutoff and k-meshes, with no correction. The electrons' responses are plain r²SCAN's. The spectrum is of independent electrons on a finer mesh, with the empty bands raised by HSE06's shift. Tauc's line is fitted where α is 30,000 to 200,000 per cm, and no gap is given where it ends well below the cells' lowest transitions. The index is at 633 nm, from ε∞ in a finite field, with that spectrum's dispersion.", "check_against_measurements": {"summary": "Against measurements on dense films and bulk glasses of oxides and oxynitrides, this method's mean error, and its root-mean-square error in a change, were: density 1% low and 5% (45 cases); Young's modulus 18% low and 21% (29 cases); index 1% high and 3% (34 cases); dielectric constant κ 3% low and 37% (76 cases); Tauc gap 13% low and 23% (31 cases, and 1 with no value). Over amorphous materials of all sorts, they were 1% high and 2% for 50 bond lengths, and 1% high and 13% for 53 coordination numbers. No formation energy or thermal conductivity was compared.", "properties": {"density": {"bar": "met", "least_change_taken_as_resolved": "12%"}, "Young's modulus": {"bar": "missed, with an error in a change of 21% (23% among films), against a bar of 11% and 64% for predicting no change", "least_change_taken_as_resolved": "26%"}, "refractive index": {"bar": "missed, with an error in a change of 4.1% among films, against a bar of 3.5% and 19% for predicting no change", "least_change_taken_as_resolved": "7%"}, "dielectric constant κ": {"bar": "missed, with an error in a change of 37% (45% among films), against a bar of 15% and 90% for predicting no change", "least_change_taken_as_resolved": "57%"}, "Tauc gap": {"bar": "missed, with an error in a change of 23%, against a bar of 9% and 39% for predicting no change", "least_change_taken_as_resolved": "26%"}, "mean bond length": {"bar": "missed, with an error in a change of 2.7% among films, against a bar of 2% and 22% for predicting no change", "least_change_taken_as_resolved": "4%"}, "mean coordination number": {"bar": "missed, with an error in a change of 13% (15% among films), against a bar of 10% and 69% for predicting no change", "least_change_taken_as_resolved": "17%"}}}, "atoms_in_the_cell": {"Al": 36, "Hf": 3, "O": 60}, "density_g_per_cm3": 3.823, "youngs_modulus_gpa": 137.113, "mean_coordination": 4.718, "mean_bond_length_angstrom": 1.838, "formation_energy_ev_per_atom": -3.253, "static_dielectric_constant": 10.14, "refractive_index": 1.719, "tauc_gap_ev": 5.948, "bulk_modulus_gpa": 114.549, "shear_modulus_gpa": 52.715, "electronic_dielectric_constant": 2.906, "hse06_gap_between_levels_at_gamma_ev": 5.492, "failures": [], "structure_from_the_learned_potential": {"cubic_cell_side_angstrom": 10.258, "positions_angstrom": {"Al": [[6.807, 4.182, 2.067], [6.598, 4.154, 9.519], [1.714, 5.1, 5.834], [7.231, 5.016, 6.096], [3.679, 10.148, 6.366], [1.005, 0.739, 5.427], [9.581, 3.407, 0.35], [0.19, 0.792, 2.832], [6.776, 10.035, 5.993], [6.517, 2.244, 4.644], [6.673, 9.78, 10.245], [7.551, 7.103, 0.964], [1.118, 8.33, 5.081], [8.591, 5.891, 8.582], [3.89, 4.429, 0.541], [3.565, 2.448, 5.978], [4.78, 1.654, 8.925], [5.831, 9.784, 2.913], [4.1, 4.148, 3.646], [7.856, 1.348, 1.76], [4.045, 9.025, 9.031], [1.455, 3.673, 2.828], [2.868, 7.468, 1.116], [1.286, 10.239, 8.123], [3.399, 4.913, 8.043], [9.462, 3.249, 5.111], [9.102, 8.906, 7.274], [0.133, 8.097, 1.569], [9.983, 0.536, 10.219], [0.247, 2.791, 7.551], [3.549, 8.388, 3.68], [9.58, 6.103, 4.163], [1.036, 5.378, 0.04], [5.407, 6.616, 9.687], [6.469, 6.535, 3.65], [8.456, 8.929, 3.751]], "Hf": [[7.871, 1.553, 8.024], [2.742, 0.725, 1.065], [4.487, 7.251, 6.296]], "O": [[8.705, 0.165, 2.885], [6.3, 2.506, 8.9], [7.884, 3.669, 0.569], [1.236, 7.014, 0.577], [9.862, 5.014, 9.417], [4.689, 7.545, 8.388], [0.537, 9.344, 6.469], [7.147, 6.005, 9.763], [2.844, 3.737, 6.9], [1.271, 1.448, 7.117], [2.442, 4.279, 4.392], [6.337, 0.375, 1.503], [4.777, 2.884, 4.737], [2.334, 7.616, 2.757], [4.87, 7.324, 4.222], [7.684, 3.612, 5.122], [2.912, 8.554, 5.333], [9.964, 9.762, 8.72], [9.67, 7.656, 3.221], [8.094, 0.596, 10.133], [2.501, 4.732, 9.57], [6.304, 0.419, 4.315], [7.902, 6.198, 4.845], [1.747, 1.827, 2.417], [6.912, 8.292, 3.051], [0.594, 9.822, 1.41], [7.58, 9.848, 7.695], [1.529, 0.829, 9.747], [3.225, 8.996, 0.308], [5.197, 9.219, 6.307], [5.281, 10.244, 9.245], [2.832, 6.168, 6.879], [4.086, 9.752, 2.751], [7.105, 2.587, 2.868], [5.575, 4.096, 0.806], [9.153, 2.131, 6.623], [4.119, 6.333, 0.674], [7.485, 5.89, 2.215], [0.647, 4.2, 1.287], [9.723, 2.39, 9.104], [6.203, 8.1, 0.303], [0.292, 4.159, 6.414], [0.832, 9.783, 4.067], [5.647, 5.73, 6.228], [5.62, 4.946, 3.369], [8.941, 7.233, 7.632], [4.95, 4.941, 8.876], [3.174, 4.069, 2.119], [3.808, 2.095, 0.069], [4.185, 1.44, 7.291], [6.701, 1.538, 6.36], [2.815, 0.983, 5.252], [8.952, 7.968, 0.629], [2.869, 9.485, 7.833], [0.112, 1.899, 4.379], [0.751, 6.584, 5.187], [10.075, 4.43, 3.786], [9.621, 1.845, 1.372], [7.677, 4.583, 7.782], [8.273, 9.103, 5.486]]}}, "structure_relaxed_by_dft": {"cubic_cell_side_angstrom": 10.232, "positions_angstrom": {"Al": [[6.794, 4.175, 2.066], [6.587, 4.139, 9.503], [1.702, 5.099, 5.821], [7.208, 5.003, 6.085], [3.672, 10.119, 6.356], [1.003, 0.736, 5.408], [9.567, 3.401, 0.353], [0.196, 0.792, 2.819], [6.757, 10.018, 5.99], [6.501, 2.241, 4.633], [6.655, 9.758, 10.204], [7.524, 7.1, 0.962], [1.118, 8.307, 5.068], [8.561, 5.874, 8.563], [3.863, 4.28, 0.51], [3.55, 2.439, 5.955], [4.76, 1.675, 8.899], [5.817, 9.765, 2.9], [4.09, 4.148, 3.636], [7.841, 1.36, 1.746], [4.028, 8.987, 9.025], [1.452, 3.663, 2.831], [2.86, 7.426, 1.126], [1.287, 10.215, 8.1], [3.39, 4.896, 8.011], [9.438, 3.241, 5.101], [9.074, 8.888, 7.258], [0.126, 8.083, 1.552], [9.972, 0.543, 10.197], [0.268, 2.791, 7.531], [3.544, 8.373, 3.678], [9.548, 6.09, 4.142], [1.04, 5.361, 0.037], [5.37, 6.565, 9.677], [6.455, 6.521, 3.64], [8.437, 8.914, 3.739]], "Hf": [[7.872, 1.555, 8.014], [2.754, 0.724, 1.069], [4.474, 7.235, 6.289]], "O": [[8.689, 0.17, 2.871], [6.294, 2.496, 8.881], [7.868, 3.645, 0.572], [1.223, 6.992, 0.585], [9.825, 5.005, 9.409], [4.683, 7.514, 8.371], [0.535, 9.327, 6.452], [7.124, 5.991, 9.738], [2.821, 3.727, 6.868], [1.288, 1.447, 7.094], [2.433, 4.289, 4.38], [6.325, 0.381, 1.492], [4.763, 2.879, 4.723], [2.331, 7.584, 2.77], [4.875, 7.322, 4.213], [7.669, 3.604, 5.113], [2.905, 8.527, 5.331], [9.933, 9.757, 8.692], [9.641, 7.637, 3.199], [8.079, 0.607, 10.107], [2.479, 4.694, 9.524], [6.285, 0.418, 4.308], [7.878, 6.191, 4.839], [1.754, 1.81, 2.408], [6.898, 8.276, 3.03], [0.611, 9.801, 1.402], [7.544, 9.815, 7.699], [1.549, 0.83, 9.719], [3.195, 8.961, 0.32], [5.19, 9.198, 6.302], [5.227, 0.006, 9.254], [2.817, 6.16, 6.859], [4.067, 9.739, 2.731], [7.09, 2.582, 2.867], [5.569, 4.098, 0.808], [9.156, 2.111, 6.6], [4.083, 6.279, 0.664], [7.482, 5.879, 2.206], [0.653, 4.187, 1.288], [9.718, 2.389, 9.081], [6.164, 8.08, 0.304], [0.282, 4.159, 6.396], [0.824, 9.753, 4.052], [5.619, 5.695, 6.216], [5.611, 4.941, 3.36], [8.911, 7.21, 7.605], [4.936, 4.896, 8.843], [3.166, 4.036, 2.12], [3.787, 2.188, 0.064], [4.176, 1.439, 7.269], [6.701, 1.543, 6.351], [2.814, 0.969, 5.224], [8.915, 7.981, 0.616], [2.862, 9.452, 7.819], [0.125, 1.905, 4.356], [0.737, 6.572, 5.173], [10.049, 4.422, 3.772], [9.612, 1.841, 1.368], [7.659, 4.556, 7.768], [8.25, 9.089, 5.476]]}}, "run_times": ["melt and quench on the learned potential PET-MAD-S 1.6 (with VASP's single points, to correct its pressure), 6 runs (99 to 101 atoms): 2,658 to 8,806 s each on 4 vCPUs (AMD EPYC, Intel Xeon).", "r²SCAN+rVV10 relaxation in VASP, 6 runs (99 to 101 atoms): 248 to 369 s each on 16 vCPUs (AMD EPYC, Intel Xeon).", "r²SCAN response to a field in VASP, 4 runs (99 to 101 atoms): 515 to 837 s each on 16 vCPUs (AMD EPYC, Intel Xeon).", "r²SCAN+rVV10 force constants in VASP, 4 runs (99 to 101 atoms): 408 to 792 s each on 16 vCPUs (AMD EPYC).", "r²SCAN+rVV10 elastic constants in VASP, 6 runs (99 to 101 atoms): 553 to 937 s each on 16 vCPUs (AMD EPYC, Intel Xeon).", "HSE06 levels in VASP, 4 runs (99 to 101 atoms): 108 to 135 s each on 16 vCPUs (AMD EPYC).", "r²SCAN optical spectrum in VASP, 4 runs (99 to 101 atoms): 299 to 476 s each on 16 vCPUs (AMD EPYC, Intel Xeon)."]}